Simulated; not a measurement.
{"formula": "MnSn4Te5", "space_group": "I4", "property": "band gap and magnetic moments under pressure", "method": {"name": "r²SCAN+rVV10, from cells of slightly less and more volume with the shape and atoms relaxed, at 0 K", "program": "dft", "known_error": "In our tests of r²SCAN on nine mostly stiff crystals without moments, the gap's dE/d ln V was on average 1.0 eV from the measured one and its dE/dP 7 meV per GPa, though a soft crystal's error per GPa can be many times that, and those tests say nothing of a magnet's slopes."}, "notes": ["The slopes leave out spin–orbit coupling, which can change them.", "The remaining notes are on the crystal's structure and ground state.", "r²SCAN+rVV10 can choose the wrong magnetic order, or give one to a crystal that really has none."], "caution": "The crystal's structure or ground state is in some doubt; see the notes after the results.", "values": {"gap_slope_with_pressure_meV_per_GPa": -90.8, "gap_slope_with_log_volume_eV": 3.76, "least_direct_gap_slope_with_log_volume_eV": 3.47, "log_moment_slope_with_log_volume": 0.07, "hydrostatic_bulk_modulus_GPa": 41.4}, "structure": {"cell": {"a": 9.836, "c": 6.28}, "sites": [["Mn", "2a", 0, 0, 0], ["Sn", "8c", 0.0987, 0.299, 0.5208], ["Te", "2a", 0, 0, 0.5327], ["Te", "8c", 0.0948, 0.2834, 0.0279]], "relaxed_in": "r²SCAN+rVV10", "starting_structure": "a calculated one from the Alexandria database"}, "ground_state": {"method": "r²SCAN+rVV10", "program": "dft", "energy_above_hull_meV_per_atom": 30, "band_gap_eV": 0.24, "band_gap_with_spin_orbit_eV": 0.19, "magnetic_order": "antiferromagnetic"}, "notes_on_the_results": {"notes": ["With 1% less and more volume (steps of 0.01 in ln V), and the shape and atoms relaxed, in the same magnetic order, the pressure changes by +0.43 and −0.40 GPa, which is a bulk modulus of 41.4 GPa. Each 1% of volume changes a by 0.29% and c by 0.41%.", "The r²SCAN+rVV10 gap changes by −37 meV when squeezed and by +38 meV when stretched, so dE/d ln V is 3.76 eV and dE/dP is −90.8 meV per GPa.", "The least direct gap changes by −34 meV when squeezed and by +35 meV when stretched, so its dE/d ln V is 3.47 eV and its dE/dP is −83.8 meV per GPa.", "The integral of the spin density's size, which is 0.50 μB per atom, changes by −0.08% when squeezed and by +0.07% when stretched, so d ln m/d ln V is 0.07.", "The remaining notes are on the crystal's structure and ground state.", "The ground state's band edges weren't searched for again with spin–orbit coupling, so its gap with that may be too wide.", "Calculated moments can open a gap as narrow as this crystal's in one that is really a metal, as r²SCAN's do in TaSe₂, though a real gap may also be wider."]}, "run_times": {"this_property": ["r²SCAN+rVV10 relaxation in a fixed cell, 11 runs (20 atoms, 75 k-points, spin-polarised): from 1.8 min (4 steps) to 3.2 min (6 steps) on 16 vCPUs (AMD EPYC), summing to 28 min.", "r²SCAN+rVV10 single point with band energies, 3 runs (20 atoms, 75 k-points, bands at 158 k-points, spin-polarised): 3.0 to 3.2 min each on 16 vCPUs (AMD EPYC), summing to 9.4 min.", "Together these used 9.9 vCPU-hours."]}}